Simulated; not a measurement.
{"series": "Responses to fields and strains: Hf0.5Zr0.5O2 with 2 Si on cation sites, in a cell of 32 formula units, as a (111) film", "what_changes": "the strain", "about": "These values are gathered from the members' own records, and the series may have further members that aren't given here. A pair of members is compared in the methods that have both. The methods disagree on it if two put it in opposite orders, each by more than any stated margin, and it's otherwise too close to tell if one is within that margin. Signs are counted likewise. A percentage is null where the mean size is within the margin. Agreement between methods doesn't show that they're right.", "quantities": [{"quantity": "the polar phase's static permittivity normal to the film", "methods_and_checks": ["DFT, for one domain at 0 K, from structures that the learned potential PET-MAD proposed. Each functional has its own relaxations. Against measurements, the static permittivity of stress-free cells in r²SCAN+rVV10 had errors of −31 to +145% (8 values) in HfO2 and its alloys and −11 to +27% (6 values) in ZrO2 and its alloys."], "members": [{"member": "-3%", "note": "No value in r²SCAN+rVV10. It relaxed to a structure nearer to the tetragonal phase."}, {"member": "-2%", "note": "Its own record lists a doubt. The polar phase's ions don't respond linearly to fields of ±1 MV/cm in r²SCAN+rVV10, so its linear values may hold only for much smaller ones.", "r²SCAN+rVV10": 29.1, "r²SCAN": 33.3, "PBEsol": 30.5, "LDA": 30.8}, {"member": "-1%", "r²SCAN+rVV10": 26.2, "r²SCAN": 27.5, "PBEsol": 27.7, "LDA": 26.8}, {"member": "0%", "r²SCAN+rVV10": 25.2, "r²SCAN": 26.1, "PBEsol": 26.6, "LDA": 25.7}, {"member": "1%", "note": "No value in r²SCAN+rVV10. It distorted past our own limits for counting it as that phase, or changed its variant."}, {"member": "2%", "note": "No value in r²SCAN+rVV10. It distorted past our own limits for counting it as that phase, or changed its variant."}, {"member": "3%", "note": "No value in r²SCAN+rVV10. It distorted past our own limits for counting it as that phase, or changed its variant."}], "agreement": {"margin": 0.3, "all methods": {"on_each_member's_sign": {"agree": 3, "disagree": 0}, "on_each_pair's_order": {"agree": 3, "disagree": 0}}, "r²SCAN against r²SCAN+rVV10": {"on_each_member's_sign": {"agree": 3, "disagree": 0}, "on_each_pair's_order": {"agree": 3, "disagree": 0}, "mean_difference": 2.13, "mean_absolute_difference_as_percent_of_the_mean_size": 8.0, "mean_absolute_difference_in_changes_between_members_as_percent_of_their_mean_size": 84.6}, "PBEsol against r²SCAN+rVV10": {"on_each_member's_sign": {"agree": 3, "disagree": 0}, "on_each_pair's_order": {"agree": 3, "disagree": 0}, "mean_difference": 1.43, "mean_absolute_difference_as_percent_of_the_mean_size": 5.3, "mean_absolute_difference_in_changes_between_members_as_percent_of_their_mean_size": 2.6}, "LDA against r²SCAN+rVV10": {"on_each_member's_sign": {"agree": 3, "disagree": 0}, "on_each_pair's_order": {"agree": 3, "disagree": 0}, "mean_difference": 0.933, "mean_absolute_difference_as_percent_of_the_mean_size": 3.5, "mean_absolute_difference_in_changes_between_members_as_percent_of_their_mean_size": 30.8}}}, {"quantity": "the polar phase's e33, in C/m²", "methods_and_checks": ["DFT, for one domain at 0 K, from structures that the learned potential PET-MAD proposed. Each functional has its own relaxations. Signs are for an axis along the polarisation, as counted from the fluorite structure. This quantity wasn't checked against measurements in HfO2 or ZrO2."], "members": [{"member": "-3%", "note": "No value in r²SCAN+rVV10. It relaxed to a structure nearer to the tetragonal phase."}, {"member": "-2%", "note": "Its own record lists a doubt. The polar phase's ions don't respond linearly to fields of ±1 MV/cm in r²SCAN+rVV10, so its linear values may hold only for much smaller ones.", "r²SCAN+rVV10": -2.41, "r²SCAN": -2.22, "PBEsol": -2.28, "LDA": -2.61}, {"member": "-1%", "r²SCAN+rVV10": -2.18, "r²SCAN": -2.22, "PBEsol": -2.03, "LDA": -2.14}, {"member": "0%", "r²SCAN+rVV10": -1.67, "r²SCAN": -1.72, "PBEsol": -1.61, "LDA": -1.62}, {"member": "1%", "note": "No value in r²SCAN+rVV10. It distorted past our own limits for counting it as that phase, or changed its variant."}, {"member": "2%", "note": "No value in r²SCAN+rVV10. It distorted past our own limits for counting it as that phase, or changed its variant."}, {"member": "3%", "note": "No value in r²SCAN+rVV10. It distorted past our own limits for counting it as that phase, or changed its variant."}], "agreement": {"margin": 0.015, "all methods": {"on_each_member's_sign": {"agree": 3, "disagree": 0}, "on_each_pair's_order": {"agree": 2, "disagree": 0, "too_close_to_tell": 1}}, "r²SCAN against r²SCAN+rVV10": {"on_each_member's_sign": {"agree": 3, "disagree": 0}, "on_each_pair's_order": {"agree": 2, "disagree": 0, "too_close_to_tell": 1}, "mean_difference": 0.0333, "mean_absolute_difference_as_percent_of_the_mean_size": 4.5, "mean_absolute_difference_in_changes_between_members_as_percent_of_their_mean_size": 32.4}, "PBEsol against r²SCAN+rVV10": {"on_each_member's_sign": {"agree": 3, "disagree": 0}, "on_each_pair's_order": {"agree": 3, "disagree": 0}, "mean_difference": 0.113, "mean_absolute_difference_as_percent_of_the_mean_size": 5.4, "mean_absolute_difference_in_changes_between_members_as_percent_of_their_mean_size": 12.2}, "LDA against r²SCAN+rVV10": {"on_each_member's_sign": {"agree": 3, "disagree": 0}, "on_each_pair's_order": {"agree": 3, "disagree": 0}, "mean_difference": -0.0367, "mean_absolute_difference_as_percent_of_the_mean_size": 4.6, "mean_absolute_difference_in_changes_between_members_as_percent_of_their_mean_size": 33.8}}}, {"quantity": "the polar phase's d33 with its plane clamped, in pm/V", "methods_and_checks": ["DFT, for one domain at 0 K, from structures that the learned potential PET-MAD proposed. Each functional has its own relaxations. Signs are for an axis along the polarisation, as counted from the fluorite structure. This quantity wasn't checked against measurements in HfO2 or ZrO2."], "members": [{"member": "-3%", "note": "No value in r²SCAN+rVV10. It relaxed to a structure nearer to the tetragonal phase."}, {"member": "-2%", "note": "Its own record lists a doubt. The polar phase's ions don't respond linearly to fields of ±1 MV/cm in r²SCAN+rVV10, so its linear values may hold only for much smaller ones.", "r²SCAN+rVV10": -11.97, "r²SCAN": -20.38, "PBEsol": -11.58, "LDA": -8.46}, {"member": "-1%", "r²SCAN+rVV10": -5.45, "r²SCAN": -8.45, "PBEsol": -4.65, "LDA": -2.81}, {"member": "0%", "r²SCAN+rVV10": -3.95, "r²SCAN": -6.59, "PBEsol": -3.66, "LDA": -1.89}, {"member": "1%", "note": "No value in r²SCAN+rVV10. It distorted past our own limits for counting it as that phase, or changed its variant."}, {"member": "2%", "note": "No value in r²SCAN+rVV10. It distorted past our own limits for counting it as that phase, or changed its variant."}, {"member": "3%", "note": "No value in r²SCAN+rVV10. It distorted past our own limits for counting it as that phase, or changed its variant."}], "agreement": {"margin": 0.05, "all methods": {"on_each_member's_sign": {"agree": 3, "disagree": 0}, "on_each_pair's_order": {"agree": 3, "disagree": 0}}, "r²SCAN against r²SCAN+rVV10": {"on_each_member's_sign": {"agree": 3, "disagree": 0}, "on_each_pair's_order": {"agree": 3, "disagree": 0}, "mean_difference": -4.68, "mean_absolute_difference_as_percent_of_the_mean_size": 65.7, "mean_absolute_difference_in_changes_between_members_as_percent_of_their_mean_size": 71.9}, "PBEsol against r²SCAN+rVV10": {"on_each_member's_sign": {"agree": 3, "disagree": 0}, "on_each_pair's_order": {"agree": 3, "disagree": 0}, "mean_difference": 0.493, "mean_absolute_difference_as_percent_of_the_mean_size": 6.9, "mean_absolute_difference_in_changes_between_members_as_percent_of_their_mean_size": 6.4}, "LDA against r²SCAN+rVV10": {"on_each_member's_sign": {"agree": 3, "disagree": 0}, "on_each_pair's_order": {"agree": 3, "disagree": 0}, "mean_difference": 2.74, "mean_absolute_difference_as_percent_of_the_mean_size": 38.4, "mean_absolute_difference_in_changes_between_members_as_percent_of_their_mean_size": 18.1}}}, {"quantity": "the tetragonal phase's static permittivity normal to the film, with its fourfold axis at about 55° to the film's normal", "methods_and_checks": ["DFT, for one domain at 0 K, from structures that the learned potential PET-MAD proposed. Each functional has its own relaxations. Against measurements, the static permittivity of stress-free cells in r²SCAN+rVV10 had errors of −31 to +145% (8 values) in HfO2 and its alloys and −11 to +27% (6 values) in ZrO2 and its alloys."], "members": [{"member": "-3%", "note": "In every method the tetragonal cell has distorted with the cell's own period, and only 17 to 33% of the Hf and Zr that could have eight bonds keep them. That can halve its permittivity.", "r²SCAN+rVV10": 21.4, "r²SCAN": 20.8, "PBEsol": 21.9, "LDA": 23.3}, {"member": "-2%", "note": "In every method the tetragonal cell has distorted with the cell's own period, and only 27 to 53% of the Hf and Zr that could have eight bonds keep them. That can halve its permittivity.", "r²SCAN+rVV10": 27.7, "r²SCAN": 24.9, "PBEsol": 27.5, "LDA": 32.6}, {"member": "-1%", "note": "In every method the tetragonal cell has distorted with the cell's own period, and only 50 to 57% of the Hf and Zr that could have eight bonds keep them. That can halve its permittivity.", "r²SCAN+rVV10": 48.9, "r²SCAN": 49.3, "PBEsol": 55.4, "LDA": 43.1}, {"member": "0%", "note": "In every method the tetragonal cell has distorted with the cell's own period, and only 53 to 57% of the Hf and Zr that could have eight bonds keep them. That can halve its permittivity.", "r²SCAN+rVV10": 35.2, "r²SCAN": 37.0, "PBEsol": 35.7, "LDA": 33.4}, {"member": "1%", "note": "In every method the tetragonal cell has distorted with the cell's own period, and only 37 to 43% of the Hf and Zr that could have eight bonds keep them. That can halve its permittivity.", "r²SCAN+rVV10": 35.2, "r²SCAN": 38.2, "PBEsol": 36.4, "LDA": 29.9}, {"member": "2%", "note": "In every method the tetragonal cell has distorted with the cell's own period, and only 27 to 30% of the Hf and Zr that could have eight bonds keep them. That can halve its permittivity.", "r²SCAN+rVV10": 25.3, "r²SCAN": 26.0, "PBEsol": 26.4, "LDA": 24.4}, {"member": "3%", "note": "In every method the tetragonal cell has distorted with the cell's own period, and only 23 to 27% of the Hf and Zr that could have eight bonds keep them. That can halve its permittivity.", "r²SCAN+rVV10": 22.4, "r²SCAN": 22.8, "PBEsol": 23.5, "LDA": 22.2}], "agreement": {"margin": 0.4, "all methods": {"on_each_member's_sign": {"agree": 7, "disagree": 0}, "on_each_pair's_order": {"agree": 17, "disagree": 4}}, "r²SCAN against r²SCAN+rVV10": {"on_each_member's_sign": {"agree": 7, "disagree": 0}, "on_each_pair's_order": {"agree": 19, "disagree": 1, "too_close_to_tell": 1}, "mean_difference": 0.414, "mean_absolute_difference_as_percent_of_the_mean_size": 4.5, "mean_absolute_difference_in_changes_between_members_as_percent_of_their_mean_size": 19.1}, "PBEsol against r²SCAN+rVV10": {"on_each_member's_sign": {"agree": 7, "disagree": 0}, "on_each_pair's_order": {"agree": 20, "disagree": 0, "too_close_to_tell": 1}, "mean_difference": 1.53, "mean_absolute_difference_as_percent_of_the_mean_size": 5.1, "mean_absolute_difference_in_changes_between_members_as_percent_of_their_mean_size": 18.7}, "LDA against r²SCAN+rVV10": {"on_each_member's_sign": {"agree": 7, "disagree": 0}, "on_each_pair's_order": {"agree": 18, "disagree": 2, "too_close_to_tell": 1}, "mean_difference": -1.03, "mean_absolute_difference_as_percent_of_the_mean_size": 9.6, "mean_absolute_difference_in_changes_between_members_as_percent_of_their_mean_size": 40.8}}}, {"quantity": "the monoclinic phase's static permittivity normal to the film, with its long axis (when stress-free) at about 55° to the film's normal, its twofold axis at about 55° to the film's normal and the normal within its acute angle", "methods_and_checks": ["DFT, for one domain at 0 K, from structures that the learned potential PET-MAD proposed. Each functional has its own relaxations. Against measurements, the static permittivity of stress-free cells in r²SCAN+rVV10 had errors of −31 to +145% (8 values) in HfO2 and its alloys and −11 to +27% (6 values) in ZrO2 and its alloys."], "members": [{"member": "-3%", "note": "In every method the monoclinic cell lies 38 to 43% of the way from the pure phase to the tetragonal phase, so its permittivity can be far from an undistorted one's.", "r²SCAN+rVV10": 19.5, "r²SCAN": 19.6, "PBEsol": 20.1}, {"member": "-2%", "note": "In every method the monoclinic cell lies 34 to 39% of the way from the pure phase to the tetragonal phase, so its permittivity can be far from an undistorted one's.", "r²SCAN+rVV10": 20.1, "r²SCAN": 20.3, "PBEsol": 20.7, "LDA": 20.1}, {"member": "-1%", "note": "In every method the monoclinic cell lies 32 to 36% of the way from the pure phase to the tetragonal phase, so its permittivity can be far from an undistorted one's.", "r²SCAN+rVV10": 20.9, "r²SCAN": 21.0, "PBEsol": 21.4, "LDA": 20.6}, {"member": "1%", "note": "In every method the monoclinic cell lies 35 to 39% of the way from the pure phase to the tetragonal phase, so its permittivity can be far from an undistorted one's.", "r²SCAN+rVV10": 22.8, "r²SCAN": 22.8, "PBEsol": 22.7}], "agreement": {"margin": 0.2, "all methods": {"on_each_member's_sign": {"agree": 4, "disagree": 0}, "on_each_pair's_order": {"agree": 6, "disagree": 0}}, "r²SCAN against r²SCAN+rVV10": {"on_each_member's_sign": {"agree": 4, "disagree": 0}, "on_each_pair's_order": {"agree": 6, "disagree": 0}, "mean_difference": 0.1, "mean_absolute_difference_as_percent_of_the_mean_size": 0.5, "mean_absolute_difference_in_changes_between_members_as_percent_of_their_mean_size": 5.6}, "PBEsol against r²SCAN+rVV10": {"on_each_member's_sign": {"agree": 4, "disagree": 0}, "on_each_pair's_order": {"agree": 6, "disagree": 0}, "mean_difference": 0.4, "mean_absolute_difference_as_percent_of_the_mean_size": 2.2, "mean_absolute_difference_in_changes_between_members_as_percent_of_their_mean_size": 20.6}, "LDA against r²SCAN+rVV10": {"on_each_member's_sign": {"agree": 2, "disagree": 0}, "on_each_pair's_order": {"agree": 1, "disagree": 0}, "mean_difference": -0.15, "mean_absolute_difference_as_percent_of_the_mean_size": 0.7, "mean_absolute_difference_in_changes_between_members_as_percent_of_their_mean_size": 37.5}}}, {"quantity": "the monoclinic phase's static permittivity normal to the film, with its long axis (when stress-free) at about 55° to the film's normal, its twofold axis at about 55° to the film's normal and the normal within its obtuse angle", "methods_and_checks": ["DFT, for one domain at 0 K, from structures that the learned potential PET-MAD proposed. Each functional has its own relaxations. Against measurements, the static permittivity of stress-free cells in r²SCAN+rVV10 had errors of −31 to +145% (8 values) in HfO2 and its alloys and −11 to +27% (6 values) in ZrO2 and its alloys."], "members": [{"member": "2%", "r²SCAN+rVV10": 19.8, "r²SCAN": 20.1, "PBEsol": 21.0, "LDA": 20.0}, {"member": "3%", "r²SCAN+rVV10": 19.7, "r²SCAN": 19.6, "PBEsol": 20.6, "LDA": 19.6}], "agreement": {"margin": 0.2, "all methods": {"on_each_member's_sign": {"agree": 2, "disagree": 0}, "on_each_pair's_order": {"agree": 0, "disagree": 0, "too_close_to_tell": 1}}, "r²SCAN against r²SCAN+rVV10": {"on_each_member's_sign": {"agree": 2, "disagree": 0}, "on_each_pair's_order": {"agree": 0, "disagree": 0, "too_close_to_tell": 1}, "mean_difference": 0.1, "mean_absolute_difference_as_percent_of_the_mean_size": 1.0, "mean_absolute_difference_in_changes_between_members_as_percent_of_their_mean_size": null}, "PBEsol against r²SCAN+rVV10": {"on_each_member's_sign": {"agree": 2, "disagree": 0}, "on_each_pair's_order": {"agree": 0, "disagree": 0, "too_close_to_tell": 1}, "mean_difference": 1.05, "mean_absolute_difference_as_percent_of_the_mean_size": 5.3, "mean_absolute_difference_in_changes_between_members_as_percent_of_their_mean_size": null}, "LDA against r²SCAN+rVV10": {"on_each_member's_sign": {"agree": 2, "disagree": 0}, "on_each_pair's_order": {"agree": 0, "disagree": 0, "too_close_to_tell": 1}, "mean_difference": 0.05, "mean_absolute_difference_as_percent_of_the_mean_size": 0.8, "mean_absolute_difference_in_changes_between_members_as_percent_of_their_mean_size": null}}}]}